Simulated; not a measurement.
{"formula": "Rb2NaPdF6", "space_group": "I4/mmm", "property": "effective masses", "method": {"name": "r²SCAN without spin–orbit coupling or phonons, as the bare bands' conductivity masses, averaged over each edge's carriers at 300 K", "program": "The DFT code and BoltzTraP2 26.3.1"}, "notes": ["A carrier's mass is the harmonic mean over directions.", "The distance to the next band is the least at one k-point, among the states within 0.1 eV of the edge.", "The moments are held in their order, which a real crystal may have lost at 300 K. Another order, even of nearly the same energy, can halve or double a heavy mass.", "The remaining notes are on the crystal's structure and ground state.", "r²SCAN can choose the wrong magnetic order, or give one to a crystal that really has none."], "caution": "Some of these results are doubtful; see the notes after them.", "values": {"electron_mass_mₑ": 3.1, "electron_masses_by_direction_mₑ": {"in the ab plane": 2.2, "along c": 12}, "electron_density_of_states_mass_mₑ": 2.9, "effective_density_of_conduction_states_at_300_K_per_cm3": 1.2e+20, "distance_to_the_next_conduction_band_of_its_spin_eV": 0.53, "hole_mass_mₑ": 15, "hole_masses_by_direction_mₑ": {"in the ab plane": 35, "along c": 6.9}, "hole_density_of_states_mass_mₑ": 13, "effective_density_of_valence_states_at_300_K_per_cm3": 1.1e+21, "distance_to_the_next_valence_band_of_its_spin_eV": 1.08}, "structure": {"cell": {"a": 5.956, "c": 8.809}, "sites": [["Rb", "4d", 0, 0.5, 0.25], ["Na", "2a", 0, 0, 0], ["Pd", "2b", 0, 0, 0.5], ["F", "4e", 0, 0, 0.2527], ["F", "8h", 0.2669, 0.2669, 0]], "relaxed_in": "r²SCAN", "starting_structure": "a calculated one from the Materials Project"}, "ground_state": {"method": "r²SCAN", "program": "dft", "energy_above_hull_meV_per_atom": 0, "magnetic_order": "antiferromagnetic", "kind_of_order_is_decided_in_this_method": false}, "notes_on_the_results": {"notes": ["The gap of these bands, 0.93 eV, is well under HSE06's, 2.70, so their edges may be other states than the real ones, or have other shapes.", "The magnetic cell is twice as large as the crystal's primitive cell. That folds the bands, so the next band can be the same one, brought from another wavevector.", "The remaining notes are on the crystal's structure and ground state.", "Learned potentials relaxed some other structures of this formula and put them higher, and DFT didn't calculate them, so one may still be lower.", "The magnetic order is undecided, since the lowest states are too close to rank with confidence.", "Without a U, the gap in r²SCAN of a compound with moments on an open d shell can be several times too narrow."], "on_the_method": {"known_error": "We have no test on magnets or on bands as narrow as its electrons' and holes', whose masses depend strongly on the functional, and whose real carriers often hop as small polarons."}}, "run_times": {"this_property": ["r²SCAN single point with band energies, 4 runs (20 atoms, 150 k-points, spin-polarised): from 8 s (bands at 30 k-points) to 71 s (bands at 320 k-points) on 16 vCPUs, summing to 2.2 min.", "BoltzTraP2, band interpolation and Boltzmann transport (20 atoms, 4 bands, 96 irreducible k-points): 3 s on 4 vCPUs (AMD EPYC).", "Together these used 36 vCPU-minutes."]}}